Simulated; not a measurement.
{"formula": "Ac2PuH8", "space_group": "Immm", "property": "altermagnetism and spin splitting", "method": {"name": "r²SCAN", "program": "dft", "known_error": "Its classing of a given order agreed with a second analysis for all 137 antiferromagnets in our tests, so it is as sure as the calculated order and structure."}, "notes": ["The values leave out spin–orbit coupling.", "The remaining notes are on the crystal's structure and ground state.", "A partly filled 5f shell has several states in r²SCAN, and a calculation can end in one that is up to 0.1 eV per atom above the lowest, with another gap and another ranking of the magnetic orders.", "The moments on plutonium are the spins alone, without the orbital moment, which opposes the spin and is usually as large or larger. The real moments on plutonium, and their order, may be quite different, or they may vanish. With five 5f electrons plutonium's real moment is about 1 μB at most, and with six it is zero, so a larger spin here doesn't mean a larger real moment.", "r²SCAN puts the filled 5f levels of plutonium too high and the empty ones too low, so the real gap may be much wider than r²SCAN's.", "With spin–orbit coupling a gap in r²SCAN is usually too narrow, so it needn't be nearer the real one than the gap without.", "r²SCAN can choose the wrong magnetic order, or give one to a crystal that really has none."], "values": {"is_altermagnet": false, "largest_spin_moment_within_a_sphere_μB": 4.59}, "structure": {"cell": {"a": 4.079, "b": 5.623, "c": 12.129}, "sites": [["Ac", "4i", 0, 0, 0.3294], ["Pu", "2a", 0, 0, 0], ["H", "4h", 0, 0.2561, 0.5], ["H", "4j", 0.5, 0, 0.1733], ["H", "8l", 0, 0.2523, 0.1515]], "relaxed_in": "r²SCAN", "starting_structure": "a calculated one from the Alexandria database"}, "ground_state": {"method": "r²SCAN", "program": "dft", "energy_above_hull_meV_per_atom": 37, "magnetic_order": "antiferromagnetic"}, "notes_on_the_results": {"notes": ["In the calculated order, spins are parallel out to 4.08 Å, and opposed in all of the Pu–Pu pairs at 5.62 Å and in all at 6.95 Å. The real crystal's pattern can be another.", "It isn't an altermagnet, since a translation takes one spin's atoms to the other's, which makes the two spins' bands the same at every k-point. None of the orders that were searched is one."]}}